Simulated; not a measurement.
{"formula": "KLiSb2S4", "space_group": "Cmcm", "property": "relaxed structure and formation energy", "method": {"name": "r²SCAN", "program": "dft", "known_error": "On compounds other than oxides and halides in our tests, it missed measured formation enthalpies by 0.06 eV per atom and volumes by 1.6% on average. Its competing phases and elements may have used any of our builds. Put on one zero, their energies agreed within 0.13 meV per atom in nine of ten, but about one magnetic run in fifty ended in another state."}, "notes": ["A learned potential took the relaxation's first steps, and DFT finished it. No distortion of lower symmetry was looked for, except any that an order of spins or orbitals brings, so the crystal may be unstable against one.", "The values with spin–orbit coupling rest on a further run, with no atom moved. All the others leave it out.", "The hull is built from a list of measured and predicted phases of these elements, in the same method. Most of those were relaxed by a learned potential and then loosely by DFT, which in a few left the potential's cell as it was.", "A label such as S1 counts that element's sites, in the structure's order.", "The formation energy is relative to bcc K, bcc Li, rhombohedral Sb and orthorhombic S₈.", "Our list of phases has no other structure of this formula, so none was compared.", "With spin–orbit coupling a gap in r²SCAN is usually too narrow, so it needn't be nearer the real one than the gap without."], "caution": "Some of these results are doubtful; see the notes after them.", "values": {"formation_energy_eV_per_atom": -0.758, "energy_above_hull_meV_per_atom": 71, "cohesive_energy_eV_per_atom": 3.17, "band_gap_eV": 0.5, "gap_is_direct": true, "least_direct_gap_eV": 0.5, "density_g_per_cm3": 3.68, "volume_Å3_per_atom": 23.56, "magnetic_order": "none", "formation_energy_with_spin_orbit_eV_per_atom": -0.75, "band_gap_with_spin_orbit_eV": 0.35, "least_direct_gap_with_spin_orbit_eV": 0.35, "dimensions_of_bonding": 3, "is_polar": false, "nearest_neighbours_Å": {"Li–S": 2.33, "Sb–S": 2.73, "K–S": 3.14}, "neighbours": {"K": "8 S (2 at 3.14, 4 at 3.33 and 2 at 3.78 Å) and 3 Li (1 at 3.62 and 2 at 3.68 Å) [1 more S at 4.29 Å]", "Li": "4 S (2 at 2.33 and 2 at 2.40 Å) [LiS₄ tetrahedron, angles 107 to 118°]", "Sb": "6 S at 2.73 to 2.83 Å [SbS₆ octahedron, angles 83 to 97°]", "S1": "4 Sb at 2.83 Å and 2 K at 3.78 Å", "S2": "2 Li at 2.33 Å (118° apart), 2 Sb at 2.75 Å and 2 K at 3.14 Å", "S3": "1 Li at 2.40 Å, 3 Sb (2 at 2.73 and 1 at 2.76 Å) and 2 K at 3.33 Å"}, "shortest_distances_of_other_pairs_Å": {"Li–Sb": 3.33, "Sb–Sb": 3.99}, "lowest_mixture_of_other_formulas": [{"formula": "KSbS2", "space_group": "C2/c", "share_of_atoms": 0.5, "formation_energy_eV_per_atom": -0.871, "structure_is_from": "the Materials Project"}, {"formula": "LiSbS2", "space_group": "Pnma", "share_of_atoms": 0.5, "formation_energy_eV_per_atom": -0.787, "structure_is_from": "our own calculations"}], "energy_above_that_mixture_meV_per_atom": 71}, "structure": {"cell": {"a": 4.003, "b": 13.42, "c": 14.034}, "sites": [["K", "4c", 0, 0.1056, 0.25], ["Li", "4c", 0, 0.8359, 0.25], ["Sb", "8f", 0, 0.3665, 0.0624], ["S", "4a", 0, 0, 0], ["S", "4c", 0, 0.4252, 0.25], ["S", "8f", 0, 0.2633, 0.6081]], "relaxed_in": "r²SCAN", "before_relaxation": {"source": "a calculated one from the Alexandria database", "space_group": "Cmcm", "cell": {"a": 4.023, "b": 13.563, "c": 14.1}, "sites": [["K", "4c", 0, 0.1053, 0.25], ["Li", "4c", 0, 0.8364, 0.25], ["Sb", "8f", 0, 0.3669, 0.0621], ["S", "4a", 0, 0, 0], ["S", "4c", 0, 0.4257, 0.25], ["S", "8f", 0, 0.2621, 0.6077]]}}, "notes_on_the_results": {"notes": ["With a gap as narrow as this crystal's, r²SCAN can put the wrong valley lowest, as it does in Ge.", "Through its 4 S, Li shares edges with 4 Sb, and corners with 2 Li (Li–S–Li 118°) and 2 Sb. Through its 6 S, Sb shares edges with 2 Li and 5 Sb, and corners with 1 Li and 3 Sb (Sb–S–Sb 147 to 180°). That count leaves out K.", "No moments survive from a start with parallel spins.", "The band gap is direct, at the zone-boundary point k = (0, 1, 0). Here k is in the reciprocal axes of the conventional cell.", "In r²SCAN, a gap as narrow as this crystal's is often half the real one, or less."]}, "run_times": {"relaxation_and_ground_state": ["The learned potential PET-MAD, first guess at the structure, which DFT may not use (16 atoms): 13 s on 4 vCPUs (Intel Xeon).", "r²SCAN single point, 3 runs (16 atoms): from 14 s (40 k-points) to 30 s (96 k-points) on 4 vCPUs (Intel Xeon), summing to 68 s.", "r²SCAN relaxation (16 atoms, 80 k-points, 5 steps): 6 s on 16 vCPUs (AMD EPYC).", "r²SCAN single point with band energies (16 atoms, 80 k-points, bands at 84 k-points): 7 s on 16 vCPUs (AMD EPYC).", "r²SCAN single point with band energies (16 atoms, 80 k-points, bands at 4 k-points): 20 s on 4 vCPUs (Intel Xeon).", "r²SCAN+SOC single point with band energies, 2 runs (16 atoms, 40 k-points): 16 s (bands at 11 k-points) and 22 s (with a search for the band edges over many further k-points) on 16 vCPUs (Intel Xeon).", "Together these used 20 vCPU-minutes."]}}